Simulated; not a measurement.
{"material": "TiGa₃ on c-BN(001)", "family": "contacts to nitride semiconductors", "design": {"semiconductor": "c-BN", "face": "(001)", "contact": "TiGa3"}, "name": "TiGa₃ on c-BN(001)", "semiconductor": "c-BN", "semiconductor_face": "(001)", "contact": "TiGa3", "contact_structure": "relaxed from COD 1533859", "contact_space_group": "I4/mmm", "spin": "none, so any magnetic order is left out", "terminating_element": null, "segregated_element": null, "method": "Periodic cells of alternating semiconductor and contact, each with two interfaces and its own orientation of the contact, which takes the strain. The learned potential PET-MAD chose each cell's endings and arrangement. Our DFT code then relaxed all but the semiconductor's middle in r²SCAN (PAW, 480 eV). A barrier joins r²SCAN's Fermi level to the bulk's HSE06 band edges through the electrostatic potential in that middle, with spin–orbit coupling in the valence edge. It and the interface energy are means of the cell's two interfaces. The interface energy is against the bulk semiconductor and the strained contact, whose strain energy is the learned potential's, at the chemical potentials given, which are in the middle of any range that is left free, and against the pure element for any added atoms. That with no reservoir has each cell at the potentials that favour it least, of those that the two crystals allow. A relaxation has settled once its forces are under 0.12 eV/Å and the next step promises under 0.03 eV, or once they are under 0.35 eV/Å and two steps have gained under 0.03 eV.", "check_against_measurements": {"summary": "This method failed its comparison with measurements on such contacts. Against published electron barriers of 13 contacts on GaN and AlN, it was 1.16 eV off (root mean square), though studies of n-type and p-type layers differ by more than that among themselves. Within one study, the difference between two contacts was 1.00 eV off, which is worse than the 0.42 eV of predicting none. AlGaN₂, BN, most compounds and interface energies are unchecked. That comparison came before the search was made to favour stoichiometric faces, and a rerun of most of its cases was still worse than predicting none. The calculated gaps of GaN and AlN are 3.15 and 5.61 eV, against a measured 3.43 (Liu et al., MRS Proceedings) and 6.02 (Physical Review B 82, 075208, 2010). So these values are this method's, and aren't known to be a real contact's.", "properties": {}}, "notes": ["every interface is clean and at 0 K; the search lets the outer 3 to 4 Å of each crystal mix, which for a reactive metal can take up most or all of the contact, as that may be only 11 Å thick", "the search is short and can miss the lowest arrangement, and the barriers have no image lowering or band bending", "the k-mesh is shifted to leave out the zone's centre, so states at a band's very edge aren't sampled; a negative barrier means that the Fermi level lies in the band, and its size is rough", "VASP supplied the band edges' small steps from the k-mesh to the true extrema, and the spin–orbit shift", "in choosing the cells, any more or less N than a stoichiometric face has was priced at whichever end of the semiconductor's range of chemical potentials favours it least"], "electron_barrier_eV": 3.46, "hole_barrier_eV": 2.32, "hse06_band_gap_eV": 5.78, "interface_energy_J_per_m2": 3.26, "interface_energy_with_no_reservoir_J_per_m2": 4.32, "values_are": "means over the cells", "cells_without_a_result": 0, "barrier_standard_error_eV": 0.19, "barrier_standard_error_is": "from the 0.27 eV by which such a contact's cells usually scatter", "chemical_potentials_against_the_elements_eV": {"B": -1.32, "N": -1.32, "Ti": -0.8, "Ga": -0.27}, "cells": [{"contact_face": "(001)", "contact_strains_percent": [-3.9, -3.9], "area_angstrom2": 26.1, "formula": "B40Ga17N42Ti10", "electron_barrier_eV": 3.3, "hole_barrier_eV": 2.48, "interface_energy_J_per_m2": 2.7, "rough_electron_barriers_at_the_semiconductors_upper_and_lower_faces_from_the_field_in_its_middle_eV": [3.11, 3.49], "k_mesh": [6, 6, 1], "largest_force_eV_per_angstrom": 0.303, "relaxation_settled": true, "thickest_mixed_layer_angstrom": 0.0, "contact_atoms": 27, "contact_atoms_over_3.6_angstrom_from_the_semiconductors": 16, "structure_from_the_learned_potential": {"lattice_angstrom": [[5.11, 0.0, 0.0], [0.0, 5.11, 0.0], [0.752, -1.181, 33.711]], "species": ["Ga", "Ga", "Ga", "Ga", "Ti", "Ti", "Ga", "N", "N", "B", "B", "B", "B", "N", "N", "N", "N", "B", "B", "B", "B", "N", "N", "N", "N", "B", "B", "B", "B", "N", "N", "N", "N", "B", "B", "B", "B", "N", "N", "N", "N", "B", "B", "B", "B", "N", "N", "N", "N", "B", "B", "B", "B", "N", "N", "N", "N", "B", "B", "B", "B", "N", "N", "N", "N", "B", "B", "B", "B", "N", "N", "N", "N", "B", "B", "B", "B", "N", "N", "N", "N", "B", "B", "B", "B", "N", "N", "N", "N", "Ti", "Ti", "Ti", "Ti", "Ga", "Ga", "Ga", "Ga", "Ti", "Ti", "Ga", "Ga", "Ga", "Ga", "Ga", "Ga", "Ti", "Ti", "Ga", "Ga"], "cartesian_positions_angstrom": [[4.369, 2.478, -13.475], [4.357, 4.986, -13.47], [1.791, 2.476, -13.185], [1.777, 5.041, -13.182], [3.667, 1.188, -11.281], [0.049, 3.721, -11.05], [2.584, 3.655, -10.678], [5.085, 1.305, -9.995], [2.535, 1.298, -9.848], [1.24, 1.28, -9.098], [3.823, 1.283, -9.011], [0.973, 3.818, -8.956], [4.165, 3.83, -8.946], [1.251, -0.001, -8.139], [3.845, 5.099, -8.114], [1.249, 2.546, -8.118], [3.844, 2.568, -8.105], [2.543, 5.091, -7.231], [2.541, 2.57, -7.223], [0.001, 0.007, -7.19], [0.004, 2.546, -7.182], [2.551, 1.274, -6.335], [2.542, 3.833, -6.317], [0.003, 3.833, -6.301], [-0.004, 1.274, -6.299], [3.82, 1.275, -5.412], [1.283, 1.276, -5.407], [1.28, 3.832, -5.402], [3.823, 3.833, -5.41], [3.826, 0.001, -4.513], [1.281, 2.555, -4.512], [3.824, 2.551, -4.514], [1.281, -0.003, -4.512], [2.552, 2.555, -3.606], [2.553, 0.0, -3.607], [5.109, 2.554, -3.611], [5.11, 0.001, -3.61], [2.555, 3.832, -2.71], [2.555, 1.278, -2.71], [5.11, 3.832, -2.71], [5.11, 1.278, -2.71], [3.832, 1.278, -1.807], [3.832, 3.832, -1.807], [1.278, 1.278, -1.807], [1.278, 3.832, -1.807], [3.832, 2.555, -0.903], [3.832, 5.11, -0.903], [1.278, 2.555, -0.903], [1.278, 5.11, -0.903], [0.0, 0.0, 0.0], [0.0, 2.555, 0.0], [2.555, 0.0, 0.0], [2.555, 2.555, 0.0], [0.0, 1.278, 0.903], [0.0, 3.832, 0.903], [2.555, 1.278, 0.903], [2.555, 3.832, 0.903], [1.278, 3.832, 1.807], [1.278, 1.278, 1.807], [3.832, 3.832, 1.807], [3.832, 1.278, 1.807], [1.278, 5.11, 2.71], [1.278, 2.555, 2.71], [3.832, 5.11, 2.71], [3.832, 2.555, 2.71], [2.556, 2.555, 3.604], [2.556, -0.0, 3.603], [0.001, 2.555, 3.605], [0.001, -0.0, 3.604], [2.553, 3.832, 4.508], [5.11, 3.833, 4.509], [2.557, 1.276, 4.509], [5.112, 1.276, 4.51], [1.278, 3.834, 5.399], [3.832, 3.832, 5.398], [1.28, 1.278, 5.399], [3.835, 1.276, 5.4], [1.279, 5.112, 6.306], [3.834, -0.001, 6.309], [3.834, 2.555, 6.308], [1.278, 2.556, 6.308], [5.113, 5.11, 7.214], [2.558, 5.11, 7.214], [0.003, 2.554, 7.214], [2.557, 2.554, 7.214], [5.111, 1.278, 8.152], [2.557, 1.278, 8.152], [0.002, 3.832, 8.152], [2.556, 3.832, 8.152], [1.277, -0.0, 9.353], [3.832, 2.555, 9.352], [3.832, -0.0, 9.373], [1.277, 2.555, 9.373], [2.557, 3.83, 11.513], [5.111, 1.277, 11.512], [0.002, 3.831, 11.512], [2.558, 1.277, 11.513], [3.832, 5.106, 13.693], [1.277, 2.551, 13.699], [3.832, 2.55, 13.75], [1.277, 5.105, 13.722], [2.556, 3.835, 15.924], [5.113, 1.274, 15.93], [5.111, 3.833, 15.933], [2.557, 1.275, 15.927], [3.84, 2.551, 18.121], [1.267, 5.109, 18.093], [3.803, 5.106, 18.214], [1.306, 2.555, 18.174]]}, "structure_relaxed_in_r2scan": {"lattice_angstrom": [[5.11, 0.0, 0.0], [0.0, 5.11, 0.0], [0.757, -1.246, 33.734]], "species": ["Ga", "Ga", "Ga", "Ga", "Ti", "Ti", "Ga", "N", "N", "B", "B", "B", "B", "N", "N", "N", "N", "B", "B", "B", "B", "N", "N", "N", "N", "B", "B", "B", "B", "N", "N", "N", "N", "B", "B", "B", "B", "N", "N", "N", "N", "B", "B", "B", "B", "N", "N", "N", "N", "B", "B", "B", "B", "N", "N", "N", "N", "B", "B", "B", "B", "N", "N", "N", "N", "B", "B", "B", "B", "N", "N", "N", "N", "B", "B", "B", "B", "N", "N", "N", "N", "B", "B", "B", "B", "N", "N", "N", "N", "Ti", "Ti", "Ti", "Ti", "Ga", "Ga", "Ga", "Ga", "Ti", "Ti", "Ga", "Ga", "Ga", "Ga", "Ga", "Ga", "Ti", "Ti", "Ga", "Ga"], "cartesian_positions_angstrom": [[4.4, 2.537, -13.501], [4.395, 5.071, -13.493], [1.827, 2.504, -13.191], [1.823, 5.075, -13.159], [3.653, 1.267, -11.287], [0.077, 3.796, -11.038], [2.613, 3.852, -10.645], [5.076, 1.288, -9.991], [2.541, 1.271, -9.853], [1.245, 1.278, -9.104], [3.832, 1.282, -9.01], [1.037, 3.83, -8.968], [4.119, 3.837, -8.952], [1.252, -0.002, -8.131], [3.848, 5.101, -8.106], [1.26, 2.556, -8.131], [3.852, 2.572, -8.106], [2.544, 5.096, -7.237], [2.549, 2.568, -7.236], [0.004, 0.012, -7.193], [0.01, 2.544, -7.194], [2.559, 1.277, -6.329], [2.549, 3.832, -6.314], [0.006, 3.833, -6.3], [0.002, 1.278, -6.296], [3.829, 1.276, -5.413], [1.286, 1.281, -5.411], [1.278, 3.835, -5.407], [3.833, 3.83, -5.412], [3.834, 0.0, -4.512], [1.287, 2.559, -4.506], [3.826, 2.55, -4.509], [1.288, 0.002, -4.505], [2.557, 2.555, -3.608], [2.564, -0.0, -3.611], [5.111, 2.554, -3.618], [5.113, 0.0, -3.616], [2.555, 3.832, -2.71], [2.555, 1.278, -2.71], [5.11, 3.832, -2.71], [5.11, 1.278, -2.71], [3.832, 1.278, -1.807], [3.832, 3.832, -1.807], [1.278, 1.278, -1.807], [1.278, 3.832, -1.807], [3.832, 2.555, -0.903], [3.832, 5.11, -0.903], [1.278, 2.555, -0.903], [1.278, 5.11, -0.903], [0.0, 0.0, 0.0], [0.0, 2.555, 0.0], [2.555, 0.0, 0.0], [2.555, 2.555, 0.0], [0.0, 1.278, 0.903], [0.0, 3.832, 0.903], [2.555, 1.278, 0.903], [2.555, 3.832, 0.903], [1.278, 3.832, 1.807], [1.278, 1.278, 1.807], [3.832, 3.832, 1.807], [3.832, 1.278, 1.807], [1.278, 5.11, 2.71], [1.278, 2.555, 2.71], [3.832, 5.11, 2.71], [3.832, 2.555, 2.71], [2.556, 2.563, 3.612], [2.554, 0.001, 3.611], [-0.001, 2.562, 3.612], [0.0, 0.001, 3.612], [2.555, 3.837, 4.517], [5.112, 3.837, 4.517], [2.554, 1.282, 4.508], [5.109, 1.282, 4.508], [1.278, 3.838, 5.419], [3.833, 3.837, 5.416], [1.277, 1.28, 5.409], [3.831, 1.284, 5.41], [1.277, 5.118, 6.313], [3.832, 0.007, 6.316], [3.832, 2.558, 6.313], [1.277, 2.555, 6.315], [5.103, 5.114, 7.225], [2.561, 5.114, 7.225], [0.007, 2.56, 7.226], [2.548, 2.559, 7.226], [5.109, 1.281, 8.158], [2.554, 1.281, 8.158], [-0.001, 3.837, 8.159], [2.555, 3.837, 8.159], [1.277, 0.004, 9.31], [3.832, 2.559, 9.313], [3.832, 0.004, 9.449], [1.277, 2.559, 9.452], [2.555, 3.836, 11.503], [5.109, 1.281, 11.503], [-0.001, 3.836, 11.503], [2.555, 1.281, 11.503], [3.834, 5.114, 13.635], [1.281, 2.558, 13.637], [3.836, 2.559, 13.732], [1.278, 5.114, 13.705], [2.56, 3.838, 15.888], [5.116, 1.279, 15.896], [5.116, 3.836, 15.896], [2.559, 1.279, 15.888], [3.834, 2.559, 18.126], [1.278, 5.113, 18.04], [3.81, 5.113, 18.171], [1.302, 2.559, 18.195]]}}, {"contact_face": "(112)", "contact_strains_percent": [-0.1, -3.9], "area_angstrom2": 26.1, "formula": "B34Ga18N34Ti7", "electron_barrier_eV": 3.63, "hole_barrier_eV": 2.16, "interface_energy_J_per_m2": 3.81, "rough_electron_barriers_at_the_semiconductors_upper_and_lower_faces_from_the_field_in_its_middle_eV": [3.57, 3.68], "k_mesh": [6, 6, 1], "largest_force_eV_per_angstrom": 0.223, "relaxation_settled": true, "thickest_mixed_layer_angstrom": 0.0, "contact_atoms": 25, "contact_atoms_over_3.6_angstrom_from_the_semiconductors": 16, "structure_from_the_learned_potential": {"lattice_angstrom": [[5.11, 0.0, 0.0], [0.0, 5.11, 0.0], [-0.254, 1.994, 30.783]], "species": ["Ga", "Ti", "Ga", "Ga", "Ga", "Ga", "Ti", "Ga", "Ti", "B", "B", "N", "N", "N", "N", "B", "B", "B", "B", "N", "N", "N", "N", "B", "B", "B", "B", "N", "N", "N", "N", "B", "B", "B", "B", "N", "N", "N", "N", "B", "B", "B", "B", "N", "N", "N", "N", "B", "B", "B", "B", "N", "N", "N", "N", "B", "B", "B", "B", "N", "N", "N", "N", "B", "B", "B", "B", "N", "N", "N", "N", "B", "B", "B", "B", "N", "N", "Ga", "Ti", "Ga", "Ga", "Ga", "Ga", "Ga", "Ti", "Ga", "Ga", "Ga", "Ti", "Ga", "Ga", "Ga", "Ti"], "cartesian_positions_angstrom": [[1.173, 2.025, -12.081], [3.712, 3.185, -12.019], [3.599, 0.592, -11.656], [1.107, 4.484, -11.508], [5.008, 2.082, -9.756], [2.55, 2.252, -9.721], [3.91, 4.497, -9.229], [1.338, 5.086, -8.967], [1.271, 2.62, -7.368], [2.833, 5.096, -7.131], [4.837, 5.094, -7.121], [2.528, 1.245, -6.341], [0.026, 1.245, -6.338], [2.532, 3.869, -6.299], [0.018, 3.87, -6.291], [3.832, 1.319, -5.466], [3.831, 3.791, -5.436], [1.278, 1.228, -5.41], [1.277, 3.881, -5.378], [3.832, 0.003, -4.524], [3.832, 2.55, -4.52], [1.278, 2.551, -4.516], [1.278, 0.005, -4.47], [2.556, 2.552, -3.611], [2.569, 0.003, -3.602], [5.11, 2.552, -3.612], [5.098, 0.003, -3.602], [2.555, 3.832, -2.71], [2.555, 1.278, -2.71], [5.11, 3.832, -2.71], [5.11, 1.278, -2.71], [3.832, 1.278, -1.807], [3.832, 3.832, -1.807], [1.278, 1.278, -1.807], [1.278, 3.832, -1.807], [3.832, 2.555, -0.903], [3.832, 5.11, -0.903], [1.278, 2.555, -0.903], [1.278, 5.11, -0.903], [0.0, 0.0, 0.0], [0.0, 2.555, 0.0], [2.555, 0.0, 0.0], [2.555, 2.555, 0.0], [0.0, 1.278, 0.903], [0.0, 3.832, 0.903], [2.555, 1.278, 0.903], [2.555, 3.832, 0.903], [1.278, 3.832, 1.807], [1.278, 1.278, 1.807], [3.832, 3.832, 1.807], [3.832, 1.278, 1.807], [1.278, 5.11, 2.71], [1.278, 2.555, 2.71], [3.832, 5.11, 2.71], [3.832, 2.555, 2.71], [2.556, 2.557, 3.607], [2.555, -0.002, 3.606], [0.001, 2.561, 3.609], [0.001, -0.004, 3.61], [5.111, 1.279, 4.498], [2.558, 1.277, 4.502], [2.551, 3.833, 4.514], [5.112, 3.832, 4.529], [1.27, 1.277, 5.384], [3.848, 1.276, 5.39], [3.815, 3.832, 5.424], [1.293, 3.833, 5.432], [3.833, 5.11, 6.31], [3.831, 2.555, 6.312], [1.281, 0.029, 6.318], [1.283, 2.527, 6.32], [2.565, 0.32, 7.141], [2.568, 2.22, 7.141], [5.106, 2.548, 7.26], [5.11, 0.01, 7.268], [0.129, 3.834, 8.084], [4.947, 1.28, 8.116], [2.041, 3.839, 8.75], [3.171, 1.238, 9.233], [4.33, 3.73, 9.784], [0.652, 1.435, 9.912], [4.327, 0.098, 11.798], [1.837, 3.973, 11.846], [2.034, 1.456, 12.076], [4.518, 2.619, 12.116], [3.248, 4.023, 14.209], [3.323, 1.456, 14.407], [0.788, 2.722, 14.34], [0.683, 0.167, 14.161], [4.69, 1.444, 16.691], [4.609, 3.978, 16.507], [2.054, 0.146, 16.528], [2.122, 2.694, 16.691]]}, "structure_relaxed_in_r2scan": {"lattice_angstrom": [[5.11, 0.0, 0.0], [0.0, 5.11, 0.0], [-0.147, 1.922, 30.851]], "species": ["Ga", "Ti", "Ga", "Ga", "Ga", "Ga", "Ti", "Ga", "Ti", "B", "B", "N", "N", "N", "N", "B", "B", "B", "B", "N", "N", "N", "N", "B", "B", "B", "B", "N", "N", "N", "N", "B", "B", "B", "B", "N", "N", "N", "N", "B", "B", "B", "B", "N", "N", "N", "N", "B", "B", "B", "B", "N", "N", "N", "N", "B", "B", "B", "B", "N", "N", "N", "N", "B", "B", "B", "B", "N", "N", "N", "N", "B", "B", "B", "B", "N", "N", "Ga", "Ti", "Ga", "Ga", "Ga", "Ga", "Ga", "Ti", "Ga", "Ga", "Ga", "Ti", "Ga", "Ga", "Ga", "Ti"], "cartesian_positions_angstrom": [[1.051, 2.103, -12.063], [3.574, 3.266, -12.059], [3.484, 0.687, -11.639], [0.94, 4.584, -11.574], [4.918, 2.082, -9.69], [2.466, 2.405, -9.743], [3.981, 4.587, -9.233], [1.38, 5.08, -9.002], [1.262, 2.638, -7.347], [2.807, 5.094, -7.141], [4.896, 5.09, -7.129], [2.533, 1.24, -6.352], [0.039, 1.243, -6.338], [2.54, 3.872, -6.305], [0.014, 3.871, -6.291], [3.835, 1.323, -5.47], [3.834, 3.795, -5.431], [1.287, 1.228, -5.408], [1.279, 3.882, -5.37], [3.828, 0.008, -4.529], [3.836, 2.554, -4.524], [1.282, 2.554, -4.518], [1.278, 0.006, -4.474], [2.554, 2.55, -3.613], [2.567, 0.004, -3.604], [5.116, 2.551, -3.613], [5.093, 0.003, -3.606], [2.555, 3.832, -2.71], [2.555, 1.278, -2.71], [5.11, 3.832, -2.71], [5.11, 1.278, -2.71], [3.832, 1.278, -1.807], [3.832, 3.832, -1.807], [1.278, 1.278, -1.807], [1.278, 3.832, -1.807], [3.832, 2.555, -0.903], [3.832, 5.11, -0.903], [1.278, 2.555, -0.903], [1.278, 5.11, -0.903], [0.0, 0.0, 0.0], [0.0, 2.555, 0.0], [2.555, 0.0, 0.0], [2.555, 2.555, 0.0], [0.0, 1.278, 0.903], [0.0, 3.832, 0.903], [2.555, 1.278, 0.903], [2.555, 3.832, 0.903], [1.278, 3.832, 1.807], [1.278, 1.278, 1.807], [3.832, 3.832, 1.807], [3.832, 1.278, 1.807], [1.278, 5.11, 2.71], [1.278, 2.555, 2.71], [3.832, 5.11, 2.71], [3.832, 2.555, 2.71], [2.555, 2.563, 3.611], [2.556, -0.002, 3.612], [-0.001, 2.562, 3.613], [-0.002, -0.004, 3.613], [5.111, 1.279, 4.507], [2.556, 1.281, 4.506], [2.545, 3.836, 4.524], [5.107, 3.834, 4.53], [1.267, 1.278, 5.397], [3.846, 1.28, 5.398], [3.814, 3.838, 5.429], [1.28, 3.837, 5.44], [3.823, 5.115, 6.323], [3.826, 2.559, 6.319], [1.278, 0.031, 6.33], [1.282, 2.532, 6.328], [2.553, 0.272, 7.156], [2.563, 2.28, 7.154], [5.099, 2.553, 7.263], [5.099, 0.017, 7.276], [0.116, 3.842, 8.101], [4.941, 1.289, 8.123], [2.044, 3.83, 8.75], [3.191, 1.244, 9.21], [4.306, 3.743, 9.808], [0.67, 1.502, 9.889], [4.434, 0.094, 11.8], [1.893, 3.891, 11.961], [2.057, 1.384, 12.044], [4.548, 2.613, 12.18], [3.287, 3.999, 14.265], [3.309, 1.429, 14.422], [0.82, 2.7, 14.418], [0.691, 0.15, 14.205], [4.671, 1.393, 16.704], [4.615, 3.921, 16.576], [2.035, 0.093, 16.556], [2.111, 2.636, 16.803]]}}], "notes_on_the_results": {"notes": ["the search could add or remove atoms at the chemical potentials given, as if from a reservoir, and the interface energy includes what that gained; had the two crystals been their only source, with pure elements left over, the same cells would give 4.32 J/m², or less if those elements reacted in turn"]}, "run_times": ["structure search with the learned potential PET-MAD, 2 runs (93 to 109 atoms): 611 to 848 s each on 16 vCPUs (AMD EPYC).", "r²SCAN relaxation in our DFT code, 2 runs (93 to 109 atoms): 264 to 398 s each on 16 vCPUs (Intel Xeon).", "r²SCAN single point in our DFT code (109 atoms): 422 s on 16 vCPUs (Intel Xeon).", "r²SCAN single point in our DFT code (93 atoms): 79 s on 16 vCPUs (Intel Xeon)."]}